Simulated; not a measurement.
{"film": "amorphous InGaZnO₄", "defect": "two H in an oxygen vacancy", "method": "Plane-wave PAW DFT in VASP 6.6.1, with the potentials In_d, Ga_d_GW, Zn, O and H, at 450 eV, in a periodic amorphous cell of about 72 metal atoms, made self-consistent at the one k-point (¼, ¼, ¼). Each run begins with a rough one in PBEsol, which in a charged cell gives a BRMIX warning, as it starts from neutral atoms. Every run is a single point at a structure that r²SCAN relaxed in our DFT code, in a cell that a learned potential had quenched. A defect's structure is a minimum from a search about one site. It needn't be the lowest there, nor its charge the stable one. The cell has one defect for about 100 O, and a uniform background cancels any charge. Its O are matched to the perfect film's by the least movement, which also names any vacant site, and a distance from the defect is from the nearest of that site and its H. r²SCAN and LAK are meta-GGAs, and HSE06 is a screened hybrid. A quadrupole coupling, as NMR sees it, is C_Q = eQV_zz/h, where V_zz is the largest principal value in size of the electric field gradient at the nucleus, with the atoms at rest and no spin. η is that tensor's asymmetry, from 0 to 1, and near 1 the sign of C_Q means little. Q is 2.85783 for ²H, −25.58 for ¹⁷O, 772 for ¹¹⁵In, 107 for ⁷¹Ga and 122 for ⁶⁷Zn, in mb (Pyykkö, Mol. Phys. 116, 1328, 2018), the last good to 8%. The cores are frozen, so their polarisation is left out. The atoms described are any H, any hydroxyl's O, the nearest metal to any H on metal and, where electrons are trapped, the nearby metal or pair of metals whose spheres gain most s electrons in r²SCAN. Beside an H, those must also match the metals that hold the electrons in our DFT code. If that leaves no O or no metal, the most changed one is added, which is that within 4 Å whose 1s level the defect moves most, up or down. In, Ga and Zn count as bonded to O within 2.65, 2.35 and 2.5 Å, and to H within 2.45, 2.2 and 2.25, and H to O within 1.3.", "film's_making": "The film is modelled by 8 cubic, periodic and stoichiometric cells of 168 atoms, with no surface and no hydrogen of their own. A learned potential cooled each from a melt, at 10 K/ps from 1,900 to 700 K, at no pressure. r²SCAN relaxed the cells to zero pressure, though a cube keeps a shear stress of about 1 GPa, and aged them: it put a vacancy (neutral, and +2) or a proton at each O, or a hydride beside each metal atom, relaxed, undid that and relaxed again, and kept any form that was over 0.04 eV lower with no O–O or metal–metal bond. A wider search can still find lower ones. A sputtered or ALD film isn't made so, and its structure may differ.", "known_errors": "Against PySCF's r²SCAN with all electrons in 11 small molecules, the gradients at In, Ga and Zn were on average 10 to 12% too small with the usual potentials, and 2 to 4% with semicore ones, which free the next s and p shells. With either they were about 4% too small at O, and 3% too large at H. In four cells of amorphous InGaZnO₄, semicore potentials raised In's by 10%, Ga's by 9% and Zn's by 4%. No value here is corrected for that. In five defects' cells with the usual potentials, a cutoff of 600 eV or four k-points moved an element's in r²SCAN by under 1% on average. No larger cell was tried, and no second code has repeated a film.", "lab_check": "Against seven measured couplings of Zn, Ga and O in crystalline oxides and hydroxides, r²SCAN's median miss was 20%, which misses our bar of 15%, LAK's 20% and HSE06's 18%. r²SCAN's were 20 to 26% too small at three Ga, 43% at the one Zn, and up to 17% too large at three O. With semicore potentials, which we tried afterwards, its median miss was 18%. We found none at In or H, or in a film.", "series": "Quadrupole couplings: pairs of H in oxygen vacancies in amorphous InGaZnO₄", "cell": {"name": "cell 7, site 117", "atoms_with_no_defect": "In24 Ga24 Zn24 O96", "side_Å": 12.85, "film's_density_g/cm³": 5.84}, "charge": "+2", "hydrogen_is": "one H on metal and a hydroxyl", "metals_about_the_vacant_site_in_the_perfect_film": "InGaZn", "atoms_within_4_Å_of_the_defect_or_described_below,_by_their_numbers_in_this_cell,_xyz_in_Å": "the vacant site: 0.12 -0.06 -0.17; H 167: 0.00 0.00 0.00; H 168: 1.65 0.26 -2.71; O 155: 2.51 -0.26 -2.67; Ga 42: -0.05 -0.12 1.60; O 133: 0.25 1.05 -2.81; Zn 68: 2.41 -0.83 -0.74; In 2: -0.76 1.92 -1.21; Zn 63: 1.16 2.32 -3.95; Zn 60: 2.52 -1.81 -3.96; Zn 64: -0.57 -0.37 -3.96; O 154: 1.25 -2.22 -1.33; In 7: 4.37 0.69 -3.26; O 88: 1.25 0.86 2.39; O 103: -1.69 0.44 2.25; Zn 69: -0.57 -2.64 -1.47; O 96: -2.72 1.04 -0.63; O 77: 3.19 2.50 -3.96; O 79: 0.35 -1.81 2.36; O 110: 3.30 -0.44 -5.19; O 123: 0.62 -1.28 -5.23; O 82: 3.26 0.56 0.12; O 89: -1.56 -1.48 -2.64; O 87: -1.21 3.09 0.52; Ga 36: 1.75 -0.10 -6.13; O 80: 1.29 1.73 -5.92; Ga 37: 2.86 1.42 1.66; O 148: 5.15 -0.55 -1.71; In 6: -3.30 -0.72 -1.74; O 131: 0.82 3.67 -1.11; Ga 44: -0.35 -3.48 1.64", "nuclei": [{"nucleus": "²H of atom 167", "is": "an H on metal", "neighbours_(and_how_many_O_each_metal_has)": "Ga at 1.60 Å (3 O), In at 2.39 Å (5 O); nearest O at 2.83 and 2.85 Å", "C_Q_MHz": {"r²SCAN": 0.066, "LAK": 0.069, "HSE06": 0.067}, "η": {"r²SCAN": 0.12, "LAK": 0.12, "HSE06": 0.13}}, {"nucleus": "²H of atom 168", "is": "a hydroxyl's H", "neighbours_(and_how_many_O_each_metal_has)": "nearest O at 1.002 and 1.62 Å; its O has Zn at 2.01 Å (4 O), Zn at 2.02 Å (5 O), In at 2.17 Å (6 O)", "C_Q_MHz": {"r²SCAN": 0.186, "LAK": 0.184, "HSE06": 0.186}, "η": {"r²SCAN": 0.02, "LAK": 0.02, "HSE06": 0.02}}, {"nucleus": "¹⁷O of atom 155", "is": "a hydroxyl's O", "neighbours_(and_how_many_O_each_metal_has)": "Zn at 2.01 Å (4 O), Zn at 2.02 Å (5 O), In at 2.17 Å (6 O); H at 1.002 Å", "from_the_defect_Å": 1.0, "in_the_perfect_film": "Zn at 1.94 Å (4 O), Zn at 2.08 Å (6 O), In at 2.10 Å (6 O), Zn at 2.13 Å (5 O)", "moved_from_there_Å": 0.5, "in_the_perfect_film_in_r²SCAN": {"C_Q_MHz": 1.25, "η": 0.92}, "C_Q_MHz": {"r²SCAN": -4.45, "LAK": -4.7, "HSE06": -4.52}, "η": {"r²SCAN": 0.3, "LAK": 0.3, "HSE06": 0.3}}, {"nucleus": "⁷¹Ga of atom 42", "is": "the nearest metal to an H on metal", "neighbours": "O at 1.81, 1.85 and 1.89 Å; H at 1.60 Å; nearest metal Ga at 3.18 Å", "from_the_defect_Å": 1.6, "in_the_perfect_film": "O at 1.81, 1.82, 1.86 and 1.88 Å; nearest metal Ga at 3.15 Å", "moved_from_there_Å": 0.07, "in_the_perfect_film_in_r²SCAN": {"C_Q_MHz": 8.9, "η": 0.73}, "C_Q_MHz": {"r²SCAN": 12.9, "LAK": 12.9, "HSE06": 13.1}, "η": {"r²SCAN": 0.54, "LAK": 0.52, "HSE06": 0.54}}], "other_atoms_within_4_Å": {"columns": "the atom (and its neighbours), its distance from the defect in Å, C_Q in MHz in the perfect film in r²SCAN, the same here in r²SCAN, LAK and HSE06, and η here in r²SCAN", "rows": ["O 133 (InZn2) 1.62 5.78 4.26 4.01 4.42 0.91", "Zn 68 (4 O) 2.37 28.4 -41.3 -41.6 -43.6 0.96", "In 2 (5 O and 1 H, was 5 O) 2.39 -288 -323 -321 -345 0.72", "Zn 63 (4 O, was 5 O) 2.46 -27.5 16.7 17.1 17.1 0.69", "Zn 60 (5 O, was 6 O) 2.57 21.2 -23.6 -24.1 -24.4 0.43", "Zn 64 (4 O) 2.63 20.6 -12.2 -12.4 -12.4 0.98", "O 154 (GaZn2, was GaZn3) 2.69 2.15 3.95 3.70 4.10 0.29", "In 7 (6 O) 2.81 -226 -134 -132 -139 0.82", "O 88 (Ga2Zn) 2.83 4.67 4.81 4.49 5.01 0.57", "O 103 (In2Ga) 2.85 4.72 4.49 4.20 4.72 0.17", "Zn 69 (4 O) 2.97 17.4 20.8 21.3 21.2 0.60", "O 96 (In3Zn) 2.98 -2.98 -3.43 -3.29 -3.58 0.66", "O 77 (In2GaZn) 2.99 -2.38 -2.06 -1.93 -2.12 0.15", "O 79 (Ga3) 2.99 6.16 6.11 5.77 6.31 0.29", "O 110 (InGaZn2) 3.06 -3.68 -3.55 -3.42 -3.66 0.43", "O 123 (InGaZn2) 3.13 4.09 3.68 3.56 3.77 0.24", "O 82 (GaZn2) 3.21 4.27 4.27 3.96 4.44 0.66", "O 89 (In2Zn2) 3.31 1.84 2.29 2.18 2.34 0.61", "O 87 (In2Ga) 3.36 6.48 6.44 5.94 6.74 0.53", "Ga 36 (4 O) 3.44 -14.4 -13.7 -13.7 -14.4 0.82", "O 80 (InGaZn2) 3.55 1.75 1.75 1.71 1.86 0.52", "Ga 37 (4 O) 3.60 -15.7 -15.4 -15.4 -16.0 0.76", "O 148 (InGaZn) 3.72 4.26 4.35 4.00 4.53 0.73", "In 6 (5 O) 3.80 171 170 166 178 0.71", "O 131 (In2GaZn) 3.86 -1.95 2.48 2.41 2.57 0.66", "Ga 44 (5 O) 3.86 -15.5 -16.4 -16.5 -16.9 0.45"]}, "run_times": ["r²SCAN ground state, with core levels and field gradients, in VASP, 2 runs (168 to 169 atoms): 541 to 551 s each on 16 vCPUs (AMD EPYC, Intel Xeon).", "LAK ground state, with core levels and field gradients, in VASP (169 atoms): 768 s on 16 vCPUs (AMD EPYC).", "HSE06 ground state, with core levels and field gradients, in VASP (169 atoms): 3,380 s on 16 vCPUs (Intel Xeon)."]}